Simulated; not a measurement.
{"formula": "C17H20N2", "space_group": "P2_1", "property": "Bader charges", "method": {"name": "r²SCAN+rVV10, with Bader's analysis of the density", "program": "our DFT code", "known_error": "In our tests on over 100 crystals, our DFT code's and VASP's mean charges of an element differed by 0.01 e in the median, and by about 0.3 e at most, in perchlorates, where our DFT code's match a calculation with all the electrons."}, "notes": ["Sites are numbered by element in the order of the structure's list, and are given only where an element's atoms differ by 0.05 e or more.", "A Bader charge is not an oxidation state: in a salt it's usually smaller, and in an alloy it also counts how the atoms share the space.", "Our own script averages the atoms' charges, and gives any maximum of the density on a bond between two like atoms of a non-metal or metalloid to those atoms.", "The remaining notes are on the crystal's structure and ground state.", "In a crystal of molecules, the gap in r²SCAN+rVV10 was typically 35 to 45% narrower than by G₀W₀ in our tests."], "values": {"mean_charges_e": {"C": 0.1, "H": 0.04, "N": -1.25}, "charges_of_unlike_sites_e": {"C1": -0.02, "C2": -0.04, "C3": 0.71, "C4": -0.06, "C5": -0.02, "C6": -0.05, "C7": -0.04, "C8": 0.39, "C9": 0.47, "C10": -0.05, "C11": 0.34, "C12": 0.35, "C13": -0.02, "C14": -0.06, "C15": -0.05, "C16": -0.05, "C17": -0.05, "H1": 0.07, "H2": 0.01, "H3": 0.05, "H4": 0.01, "H5": 0.0, "H6": 0.05, "H7": 0.02, "H8": 0.0, "H9": 0.06, "H10": 0.04, "H11": 0.05, "H12": 0.03, "H13": 0.06, "H14": 0.04, "H15": 0.02, "H16": 0.05, "H17": 0.04, "H18": 0.06, "H19": 0.03, "H20": 0.05}, "mean_basin_volumes_Å3": {"C": 10.3, "H": 6.6, "N": 13.3}}, "structure": {"cell": {"a": 8.474, "b": 5.972, "c": 13.293, "beta": 90.31}, "sites": [["C", "2a", 0.028, 0, 0.3054], ["C", "2a", 0.0613, 0.8364, 0.3781], ["C", "2a", 0.0641, 0.4535, 0.7842], ["C", "2a", 0.093, 0.2135, 0.3194], ["C", "2a", 0.1235, 0.0571, 0.9655], ["C", "2a", 0.1574, 0.8816, 0.4595], ["C", "2a", 0.1907, 0.2616, 0.4], ["C", "2a", 0.2008, 0.24, 0.9034], ["C", "2a", 0.2275, 0.0953, 0.4722], ["C", "2a", 0.3069, 0.6475, 0.1686], ["C", "2a", 0.3515, 0.9683, 0.6285], ["C", "2a", 0.373, 0.3643, 0.5756], ["C", "2a", 0.3742, 0.2009, 0.8814], ["C", "2a", 0.3841, 0.8486, 0.1892], ["C", "2a", 0.3892, 0.4747, 0.1225], ["C", "2a", 0.4524, 0.0014, 0.9029], ["C", "2a", 0.4583, 0.374, 0.8357], ["H", "2a", 0.0086, 0.6718, 0.3702], ["H", "2a", 0.0002, 0.1006, 0.9785], ["H", "2a", 0.0655, 0.3445, 0.2653], ["H", "2a", 0.0853, 0.5992, 0.8334], ["H", "2a", 0.1257, 0.8983, 0.9248], ["H", "2a", 0.1753, 0.7526, 0.5155], ["H", "2a", 0.1822, 0.0329, 0.038], ["H", "2a", 0.1938, 0.3993, 0.9453], ["H", "2a", 0.1835, 0.6285, 0.1877], ["H", "2a", 0.2438, 0.9324, 0.6709], ["H", "2a", 0.2369, 0.4294, 0.4073], ["H", "2a", 0.2771, 0.4569, 0.6121], ["H", "2a", 0.3212, 0.9841, 0.2257], ["H", "2a", 0.3308, 0.3173, 0.1062], ["H", "2a", 0.3949, 0.8132, 0.595], ["H", "2a", 0.3916, 0.8652, 0.9402], ["H", "2a", 0.3983, 0.5303, 0.8184], ["H", "2a", 0.4402, 0.0292, 0.6812], ["H", "2a", 0.409, 0.4551, 0.5084], ["H", "2a", 0.4738, 0.3594, 0.6266], ["N", "2a", 0.1148, 0.2592, 0.8084], ["N", "2a", 0.3264, 0.1372, 0.5514]], "relaxed_in": "r²SCAN+rVV10", "starting_structure": "a measured one from the Crystallography Open Database"}, "ground_state": {"method": "r²SCAN+rVV10", "program": "our DFT code", "energy_above_hull_meV_per_atom": 149, "magnetic_order": "none"}, "notes_on_the_results": {"notes": ["The remaining notes are on the crystal's structure and ground state.", "Its volume ends 5% smaller than in the measured structure from which it began. The calculation leaves out thermal and zero-point expansion."]}, "run_times": {"this_property": ["Our DFT code, r²SCAN+rVV10 single point with Bader charges (78 atoms, 60 k-points): 46 s on 16 vCPUs (Intel Xeon)."]}}